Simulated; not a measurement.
{"formula": "Li4AgGaAl2", "space_group": "P-4m2", "property": "Bader charges", "method": {"name": "r²SCAN, with Bader's analysis of the density", "program": "our DFT code", "known_error": "In our tests on over 100 crystals, our DFT code's and VASP's mean charges of an element differed by 0.01 e in the median, and by about 0.3 e at most, in perchlorates, where our DFT code's match a calculation with all the electrons."}, "notes": ["A Bader charge is not an oxidation state: in a salt it's usually smaller, and in an alloy it also counts how the atoms share the space.", "Our own script averages the atoms' charges, and gives any maximum of the density on a bond between two like atoms of a non-metal or metalloid to those atoms.", "Electrons between the atoms, as in an electride, count as an atom's unless the density has a maximum there."], "structure": {"cell": {"a": 4.372, "c": 6.354}, "sites": [["Li", "1a", 0, 0, 0], ["Li", "1c", 0.5, 0.5, 0.5], ["Li", "2g", 0, 0.5, 0.2528], ["Ag", "1b", 0.5, 0.5, 0], ["Ga", "1d", 0, 0, 0.5], ["Al", "2g", 0, 0.5, 0.7498]], "relaxed_in": "r²SCAN", "starting_structure": "a calculated one from the Open Quantum Materials Database"}, "values": {"mean_charges_e": {"Li": 0.84, "Ag": -1.93, "Ga": -1.92, "Al": 0.24}, "mean_basin_volumes_Å3": {"Li": 3.6, "Ag": 33.6, "Ga": 33.3, "Al": 20.1}}, "ground_state": {"method": "r²SCAN", "program": "our DFT code", "energy_above_hull_meV_per_atom": 0, "magnetic_order": "none"}, "run_times": {"this_property": ["Our DFT code, r²SCAN single point with Bader charges (8 atoms, 720 k-points): 19 s on 4 vCPUs (Intel Xeon)."]}}